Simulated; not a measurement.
{"formula": "Ca2Sb2O2Se3", "space_group": "C2/m", "property": "surface energy and band edges", "of": {"face": "(0 0 1)", "termination": "half a plane of Se, with Sb at 1.12 Å beneath it as cut"}, "method": {"name": "r²SCAN on a slab, with HSE06 for the band edges that are marked so", "program": "dft", "known_error": "In our tests on ten faces, ionisation energies were on average 0.4 eV off in HSE06 and 0.8 in r²SCAN, and up to 1.1 and 1.7 too low (MgO), and seven faces' affinities 0.3 and 0.4 eV off on average, and up to 0.9 and 1.2; the surface energy is untested."}, "notes": ["The cut leaves half of one plane on each side, and a face that ends in a whole plane can have very different values.", "The cut breaks 7.8 Sb–Se (2.91 Å) and 3.9 Ca–Se (3.16 Å) bonds per nm², for the two new faces together.", "The slab is bare and stoichiometric. A learned potential (PET-OMat) chose its cut and starting positions, from which r²SCAN relaxed it, with its middle held. A reconstruction may have been missed.", "The values leave out spin–orbit coupling."], "caution": "The crystal's structure or ground state is in some doubt; see the notes after the results.", "values": {"surface_energy_J_per_m2": 0.25, "ionisation_energy_eV": 4.58, "electron_affinity_eV": 4.15, "ionisation_energy_hse06_eV": 4.7, "electron_affinity_hse06_eV": 4.07, "gap_at_face_eV": 0.44, "tensile_surface_stress_averaged_over_directions_N_per_m": 0.6, "outer_atoms_move_out_from_slab_middle_A": {"Se": -0.13}}, "structure": {"cell": {"a": 12.988, "b": 3.924, "c": 9.194, "beta": 122.1}, "sites": [["Ca", "4i", 0.1129, 0, 0.4014], ["Sb", "4i", 0.305, 0, 0.8567], ["O", "4i", 0.3133, 0, 0.648], ["Se", "2a", 0, 0, 0], ["Se", "4i", 0.3758, 0, 0.3034]], "relaxed_in": "r²SCAN", "starting_structure": "a calculated one, made by putting other elements into a structure from the Materials Project or the Crystallography Open Database and relaxing it with the learned potential PET-OMat", "slab": {"atoms": 54, "thickness_A": 23.4, "surface_cell": {"a": 6.78, "b": 7.85, "gamma": 73.2}}}, "ground_state": {"method": "r²SCAN", "program": "dft", "energy_above_hull_meV_per_atom": 4, "magnetic_order": "none"}, "notes_on_the_results": {"notes": ["The remaining notes are on the crystal's structure and ground state.", "In r²SCAN, a gap as narrow as this crystal's is often half the real one, or less."]}, "run_times": {"this_property": ["The learned potential PET-OMat, first guess at the structure, which DFT may not use (9 atoms): 8 s on 4 vCPUs (Intel Xeon).", "The learned potential PET-OMat, screening and relaxations of candidate slabs, 4 runs (at most 128 atoms): from 61 s (1 face) to 3.7 min (14 faces) on 16 vCPUs, summing to 7.3 min.", "r²SCAN relaxation in a fixed cell, 6 runs (cell with vacuum): from 25 s (27 atoms, 12 k-points, 7 steps) to 2.6 min (54 atoms, 12 k-points, 7 steps) on 16 vCPUs, summing to 7.1 min.", "r²SCAN single point, 10 runs: from 9 s (18 atoms, 112 k-points) to 2.3 min (54 atoms, 20 k-points, cell with vacuum) on 16 vCPUs, summing to 6.5 min.", "r²SCAN single point, 2 runs: 29 s (9 atoms, 200 k-points) and 30 s (27 atoms, 6 k-points, cell with vacuum) on 4 vCPUs (Intel Xeon).", "r²SCAN single point with band energies, 3 runs (cell with vacuum): from 50 s (45 atoms, 20 k-points, bands at 20 k-points) to 2.0 min (72 atoms, 16 k-points, bands at 17 k-points) on 16 vCPUs (AMD EPYC), summing to 3.8 min.", "r²SCAN single point with band energies, 2 runs (9 atoms, bands at 1 k-point): 11 s (81 k-points) and 14 s (108 k-points) on 4 vCPUs (Intel Xeon).", "HSE06 single point with band energies (9 atoms, 81 k-points, bands at 6 k-points): 29 s on 16 vCPUs (AMD EPYC).", "HSE06 single point, 3 runs (cell with vacuum): from 90 s (27 atoms, 6 k-points) to 7.7 min (54 atoms, 6 k-points) on 16 vCPUs, summing to 12 min.", "Together these used 9.9 vCPU-hours.", "These runs were for 3 cuts of its faces together."]}}